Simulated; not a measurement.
{"formula": "TaOBr2Cl", "space_group": "C2/m", "property": "relaxed structure and formation energy", "method": {"name": "r²SCAN+rVV10", "program": "dft", "known_error": "On crystals of molecules or chains in our tests, it missed measured formation enthalpies by 0.07 eV per atom and volumes by 3% on average. Its competing phases and elements may have used any of our builds. Put on one zero, their energies agreed within 0.13 meV per atom in nine of ten, but about one magnetic run in fifty ended in another state."}, "notes": ["A learned potential took the relaxation's first steps, and DFT finished it. No distortion of lower symmetry was looked for, except any that an order of spins or orbitals brings, so the crystal may be unstable against one.", "The values with spin–orbit coupling rest on a further run, with no atom moved. All the others leave it out.", "The hull is built from a list of measured and predicted phases of these elements, in the same method. Most of those were relaxed by a learned potential and then loosely by DFT, which in a few left the potential's cell as it was.", "In our tests the cohesive energies of 22 transition metals missed by 0.4 eV per atom on average, and a compound carries its elements' errors in proportion.", "A label such as Br1 counts that element's sites, in the structure's order.", "The formation energy is relative to bcc Ta, O₂ molecules, solid Br₂ and Cl₂ molecules.", "The gap of a halide in r²SCAN+rVV10 is typically 25 to 35% too narrow, by our tests.", "With spin–orbit coupling a gap in r²SCAN+rVV10 is usually too narrow, so it needn't be nearer the real one than the gap without."], "values": {"formation_energy_eV_per_atom": -1.793, "energy_above_hull_meV_per_atom": 2, "cohesive_energy_eV_per_atom": 4.89, "band_gap_eV": 2.72, "gap_is_direct": true, "least_direct_gap_eV": 2.72, "density_g_per_cm3": 5.28, "volume_Å3_per_atom": 24.68, "magnetic_order": "none", "formation_energy_with_spin_orbit_eV_per_atom": -1.79, "band_gap_with_spin_orbit_eV": 2.58, "least_direct_gap_with_spin_orbit_eV": 2.58, "dimensions_of_bonding": 1, "is_polar": false, "nearest_neighbours_Å": {"Ta–O": 1.91, "Ta–Cl": 2.28, "Ta–Br": 2.43}, "neighbours": {"Ta": "2 O at 1.91 Å (167° apart), 1 Cl at 2.28 Å and 3 Br (1 at 2.43 and 2 at 2.70 Å) [TaO₂ClBr₃ octahedron, uneven bonds, angles 82 to 100°]", "O": "2 Ta at 1.91 Å (167° apart)", "Br1": "2 Ta at 2.70 Å (98° apart)", "Br2": "1 Ta at 2.43 Å", "Cl": "1 Ta at 2.28 Å"}, "shortest_distances_of_other_pairs_Å": {"Ta–Ta": 3.8}, "lowest_mixture_of_other_formulas": [{"formula": "TaOBr3", "space_group": "P4_2/mnm", "share_of_atoms": 0.5, "formation_energy_eV_per_atom": -1.65, "structure_is_by_analogy": true}, {"formula": "TaOBrCl2", "space_group": "C2/m", "share_of_atoms": 0.5, "formation_energy_eV_per_atom": -1.94, "structure_is_from": "OQMD"}], "energy_above_that_mixture_meV_per_atom": 2}, "structure": {"cell": {"a": 13.228, "b": 3.804, "c": 11.538, "beta": 121.75}, "sites": [["Ta", "4i", 0.132, 0, 0.2016], ["O", "4i", 0.3808, 0, 0.8197], ["Br", "4i", 0.1081, 0, 0.9543], ["Br", "4i", 0.3469, 0, 0.31], ["Cl", "4i", 0.1157, 0, 0.3885]], "relaxed_in": "r²SCAN+rVV10", "before_relaxation": {"source": "a calculated one from the Open Quantum Materials Database", "space_group": "C2/m", "cell": {"a": 13.982, "b": 3.848, "c": 11.902, "beta": 121.16}, "sites": [["Ta", "4i", 0.1239, 0, 0.1969], ["O", "4i", 0.387, 0, 0.8217], ["Br", "4i", 0.1022, 0, 0.9559], ["Br", "4i", 0.3271, 0, 0.2971], ["Cl", "4i", 0.1078, 0, 0.3787]]}}, "notes_on_the_results": {"notes": ["Through its 2 O, 3 Br and 1 Cl, Ta shares an edge with 1 Ta, and corners with 2 Ta (Ta–O–Ta 167°).", "The strongest bonds, judged by their lengths, form chains, and the shortest contact between those is Cl–Cl at 3.64 Å.", "Another structure of this formula, one from OQMD in space group C2/m too, lies 1 meV per atom below the crystal, which counts as a tie, and has nearly the same volume.", "No moments survive from a start with parallel spins.", "The band gap is direct, at Γ."]}, "run_times": {"relaxation_and_ground_state": ["The learned potential PET-MAD, first guess at the structure, which DFT may not use (10 atoms): 15 s on 4 vCPUs (AMD EPYC).", "r²SCAN+rVV10 single point, 2 runs (10 atoms): 5 s (30 k-points) and 20 s (36 k-points, spin-polarised) on 4 vCPUs (Intel Xeon).", "r²SCAN+rVV10 relaxation, 2 runs (10 atoms): 8 s (160 k-points, 2 steps) and 14 s (36 k-points, 8 steps) on 16 vCPUs (Intel Xeon).", "r²SCAN+rVV10 single point with band energies (10 atoms, 36 k-points, bands at 98 k-points): 5 s on 16 vCPUs (AMD EPYC).", "r²SCAN+rVV10 single point with band energies (10 atoms, 36 k-points, bands at 5 k-points): 7 s on 4 vCPUs (Intel Xeon).", "r²SCAN+rVV10+SOC single point with band energies, 2 runs (10 atoms, 30 k-points): 8 s (bands at 10 k-points) and 9 s (with a search for the band edges over many further k-points) on 16 vCPUs (Intel Xeon).", "Together these used 15 vCPU-minutes."]}}